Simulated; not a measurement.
{"step": "HI* + Cl* → HCl* + I*", "face": "Co(0001)", "about": "Part of a network of reactions for the thermal atomic layer deposition of Co on itself. The slab was cut from the crystal at rev-vdW-DF2's lattice (a = 2.478, c = 4.003 Å), and is 6.0 Å thick, with its lowest 50% of atoms held. It's a magnet in rev-vdW-DF2, with up to 1.7 μB on an atom, and the learned potentials that proposed its structures take no spin. In rev-vdW-DF2's tests of this slab with Cl, CO and an adatom, a finer k-mesh than the energies' moved an energy of adsorption by up to 0.02 eV (1.2%), a wider cell (where the site was the same) by 0.01 eV (0.7%), and more held layers by 0.02 eV (0.9%), where the percentages are of those energies' mean size. r²SCAN+rVV10 makes the clean slab a stronger magnet than rev-vdW-DF2 does (1.80 μB an atom against 1.67), and can stand apart on it: counted from CH₄ and H₂, it puts a C atom 0.67 eV higher, against at most 0.13 on the pure metals without spin.", "method": "Plane-wave PAW DFT in our DFT code. rev-vdW-DF2 made the structures and vibrations, from starts that learned potentials proposed, and r²SCAN+rVV10, optB88-vdW and RPBE are single points on those structures. optB88-vdW is close kin to rev-vdW-DF2, so their agreement shows little, and RPBE has no dispersion, so it binds large fragments too weakly. A star marks what is adsorbed. Each fragment is alone in its cell on a clean face, where a film that grows is crowded and rough. Energies are electronic, with no zero-point energy unless they say so. The slab is Co64, with its lowest 32 atoms held, in a cell of 0.85 nm² by 22.5 Å, with a dipole correction. Its k-mesh is 2×2 shifted for structures and 3×3 shifted for energies, which are extrapolated from a Gaussian smearing of 0.2 eV. Each energy had a search for lower electronic states. rev-vdW-DF2's also tested for a magnet, and the other methods have spin only where it found one. Wavenumbers are with the slab held still, so by the reduced mass the stretch of a bond to one of its atoms is too low, by up to about half where that atom is much the lighter. Reactants and products are each at their lowest found, and apart, from runs that aren't among those timed here. Atoms count as bonded within 1.22 times the sum of their covalent radii plus 0.1 Å, and hollows of different stacking aren't told apart.", "search": "The learned potential PET-MAD began 18 scans and 40 guesses with the bonds half made, and refined the lowest, which it also tried at 24 other places. Another learned potential climbed from 32 copies of the lowest tops. DFT tried 3 of the lowest paths, and a lower one may exist. Moves between sites and conformers are taken to be faster than the step. One calculator jumped between all these structures, which is the likely cause of any warning on its trajectory's energy.", "known_errors": ["Against 15 barriers of small molecules on Ru, Rh, Ir and NiAl, derived from measurements (three are those of functionals that match molecular beams, one of them RPBE), the mean absolute error was 0.41 eV (46% of the mean size) in rev-vdW-DF2, 0.50 (55%) in r²SCAN+rVV10, 0.35 (39%) in optB88-vdW and 0.16 (18%) in RPBE. On average rev-vdW-DF2 put the 7 from the gas 0.56 eV (77%) too low, the 5 splittings on the surface 0.29 eV (31%) too low and the 3 recombinations 0.28 eV (22%) too high. In rev-vdW-DF2, 29 differences between them of over 0.2 eV (0.87 on average) were 58% off, and 86% had the right sign. So rev-vdW-DF2 missed our pass mark (0.2 eV and 25%, with differences under 50% off and 85% right in sign). RPBE met it. Trends between faces are barely tested. No measured case had a halogen, a precursor or a large ligand, or was on Mo or a silicide.", "A random 162 steps were searched again on PET-MAD alone, about three times as hard and from another seed. In rev-vdW-DF2 its top was over 0.1 eV lower (about 14% of a typical barrier) in 24, and that much higher in 11. Only 10 of the lower ones were converged saddles that lead to the products, and those were at most 0.5 eV lower.", "As a test of the program alone, VASP made r²SCAN+rVV10 single points on the same structures for 1099 steps of smaller fragments without spin. Its barriers differed from our DFT code's by a mean 0.004 eV (0.6% of their mean size), and by at most 0.03."], "outcome": "The top is a saddle that was converged on DFT's forces, with a negative curvature along its mode. DFT relaxations from its two sides gave the structures before and after it. Those could stop at 0.05 eV/Å, so either may be a shelf and no true minimum.", "top_above_the_reactants_eV": {"rev-vdW-DF2": 0.04, "r²SCAN+rVV10": 0.08, "optB88-vdW": 0.03, "RPBE": 0.07, "range": "0.05 eV, of values near zero (0.05 eV without RPBE)"}, "reaction_energy_eV": {"rev-vdW-DF2": -0.24, "r²SCAN+rVV10": -0.18, "optB88-vdW": -0.28, "RPBE": -0.42, "range": "0.24 eV, 86% of their mean size (0.10 eV without RPBE)", "signs": "agree"}, "rates": {"about": "By transition-state theory, at kT/h over the highest in free energy of the top and the two sides, with no tunnelling, diffusion or count of equivalent paths. Where two fragments meet, a constant is per site, and is to be multiplied by both coverages. The adsorbate's atoms vibrate harmonically on a rigid slab, with imaginary modes and those under 50 cm⁻¹ raised to that, which understates the entropy of what is loosely bound.", "°C": [200, 300, 400], "forward": {"rev-vdW-DF2_zero_point_change_to_the_top_eV": -0.03, "rev-vdW-DF2_prefactor_over_the_top_at_300_°C_per_s": "1.9e+12", "log10_rate_constant_per_s": {"rev-vdW-DF2": [12.2, 12.2, 12.2], "r²SCAN+rVV10": [11.7, 11.8, 11.9], "optB88-vdW": [12.3, 12.3, 12.3], "RPBE": [11.9, 11.9, 12.0], "range": [0.6, 0.5, 0.4], "range_without_RPBE": [0.6, 0.5, 0.4]}}, "backward": {"rev-vdW-DF2_zero_point_change_to_the_top_eV": -0.06, "rev-vdW-DF2_prefactor_over_the_top_at_300_°C_per_s": "8.9e+10", "log10_rate_constant_per_s": {"rev-vdW-DF2": [8.6, 8.9, 9.2], "r²SCAN+rVV10": [8.8, 9.1, 9.4], "optB88-vdW": [8.3, 8.7, 9.0], "RPBE": [6.4, 7.1, 7.7], "range": [2.4, 2.0, 1.7], "range_without_RPBE": [0.5, 0.4, 0.4]}}}, "in_rev-vdW-DF2": {"apart": {"HI*": "I to 2 Co", "Cl*": "Cl to 3 Co", "HCl*": "Cl to 1 Co", "I*": "I to 3 Co"}, "along_the_path": {"before": {"eV_against_the_top_on_the_structures_mesh": -0.05, "parting_I1–H2_Å": 1.69, "forming_H2–Cl3_Å": 2.58, "bonded": "I to 2 Co; Cl to 3 Co"}, "top": {"eV_against_the_top_on_the_structures_mesh": 0.0, "parting_I1–H2_Å": 1.78, "forming_H2–Cl3_Å": 1.88, "bonded": "I to 2 Co; Cl to 2 Co"}, "after": {"eV_against_the_top_on_the_structures_mesh": -0.33, "parting_I1–H2_Å": 2.59, "forming_H2–Cl3_Å": 1.32, "bonded": "I to 3 Co; Cl to 1 Co"}}, "at_the_top": {"bonds_to_the_slab_Å": {"I1–Co(s)": [2.69, 2.69], "Cl3–Co(s)": [2.39, 2.39]}, "own_bonds_Å": {"I1–H2": 1.78}, "bader_charge_e": -0.41, "bader_charges_e": {"I1": -0.02, "H2": 0.1, "Cl3": -0.5}, "work_function_eV": {"clean": 5.21, "with_it": 4.58}, "d_band_centre_of_the_bonded_atoms_when_clean_eV": -1.39, "moment_of_the_cell_μB": {"clean": 106.89, "with_it": 106.6}, "largest_move_of_a_slab_atom_Å": 0.07, "wavenumbers_cm-1": "58i 40 72 84 100 169 471 550 1033", "structure_Å": "I1 0.00 0.00 2.41; H2 -1.54 0.89 2.47; Cl3 -3.13 1.80 2.05; Co(s) -0.38 -1.23 0.05; Co(s) 0.88 0.94 0.05; Co(s) -4.11 0.92 0.06; Co(s) -2.85 3.10 0.06"}}, "run_times": ["a search for a fragment's poses with the learned potential PET-MAD (66 atoms): 238 s on 16 vCPUs (Intel Xeon).", "a search for a step's saddles with the learned potential PET-MAD (67 atoms): 1,081 s on 16 vCPUs (AMD EPYC).", "rev-vdW-DF2 search for a saddle and its ends in our DFT code, with the learned potential PET-MAD choosing the steps, 2 runs (67 atoms): 1,046 to 1,588 s each on 16 vCPUs (Intel Xeon).", "rev-vdW-DF2 relaxation of a slab in our DFT code (64 atoms): 82 s on 16 vCPUs (Intel Xeon).", "rev-vdW-DF2 single point on a slab in our DFT code, with a search for lower electronic states, 3 runs (64 to 67 atoms): 138 to 296 s each on 16 vCPUs (Intel Xeon).", "r²SCAN+rVV10 single point on a slab in our DFT code, with a search for lower electronic states, 2 runs (64 to 67 atoms): 241 to 445 s each on 16 vCPUs (AMD EPYC).", "optB88-vdW single point on a slab in our DFT code, with a search for lower electronic states, 2 runs (64 to 67 atoms): 181 to 277 s each on 16 vCPUs (AMD EPYC, Intel Xeon).", "RPBE single point on a slab in our DFT code, with a search for lower electronic states, 2 runs (64 to 67 atoms): 124 to 292 s each on 16 vCPUs (AMD EPYC, Intel Xeon).", "searches for saddles and their ends with a learned potential, and not DFT (67 atoms): 10 s on one shared H100.", "rev-vdW-DF2 force constants of an adsorbate by finite differences in our DFT code (67 atoms): 448 s on 16 vCPUs (AMD EPYC)."]}